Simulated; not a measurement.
{"reaction": "P(OSiMe3)3 → P(OSiMe3)2 + OSiMe3", "what": "Loss of OSiMe3 from tris(trimethylsiloxy)phosphine as a radical, in the gas", "ligands": {"OSiMe3": "trimethylsiloxo"}, "about": "Each species is calculated as one uncharged molecule in vacuum, in its lowest form found, whatever its form in a real solid, liquid or vapour. Molecules are chosen to fill series, and some have never been made.", "series": ["Loss of OSiMe3 from M(OSiMe3)3 as a radical, in the gas", "Loss of X from PX3 as a radical, in the gas", "Loss of OSiMe3 from P(OSiMe3)Z2 as a radical, in the gas"], "method": {"program": "The DFT code, in Gaussian basis sets, with all electrons and scalar relativity (X2C).", "structures": "Shapes, conformers and spins were searched with the learned potential OrbMol-v2. The lowest few of each spin were then relaxed in PBE0-D3(BJ), which also gave the harmonic vibrations. That used x2c-TZVPPall on C and H, and the energies' basis on other atoms.", "energies": "Single points on those structures, each with a search for lower electronic states, in x2c-TZVPPall (quadruple zeta from K on) with added diffuse functions, and with no counterpoise correction. Open shells are unrestricted, and so is a singlet where that lowers it. Each species has the spin that is lowest in ωB97M-V, which is the main method. ωB97M(2) is a double hybrid.", "CCSD(T)": "On restricted Hartree–Fock orbitals, in x2c-TZVPPall, plus MP2's change on going to x2c-QZVPPall with added diffuse functions. Hf to Hg instead have cc-pwCVTZ-PP and cc-pwCVQZ-PP, with core potentials. The valence is correlated, with any shells just under it, and the rest is frozen. It isn't extrapolated to a complete basis.", "thermal_terms": "An ideal gas at 1 bar, of rigid rotors with PBE0-D3(BJ)'s unscaled harmonic vibrations. The entropy of modes under about 100 cm⁻¹ is damped by Grimme's formula. Only one conformer counts, so entropies and free energies of floppy molecules are rough. All the methods share these terms, and the spin–orbit shift.", "charges_and_bond_orders": "Intrinsic charges and spin populations come from the DFT code's own form of intrinsic atomic orbitals, and bond orders are Wiberg–Mayer indices in similar orbitals.", "spin_orbit_coupling": "Only degenerate radicals' first-order lowering is counted, from their PBE0 orbitals, or for a free atom from the DFT code's built-in PBE atom."}, "check_against_measurements": "This reaction counts as unchecked, as the check had too few cases like it. On 36 measured main-group bond enthalpies (nearly all to H, halogens or alkyls, and none of them to Ga or In), ωB97M-V is off by a mean of 10 kJ/mol (3.1%), and passes the marks that were set beforehand.", "check_of_the_search": "Of 139 random reactions that were searched again, with 2.5 times the effort and other random starts, 0 of 263 species and 2 of 32 saddles came out over 4 kJ/mol lower. The largest fall in a barrier was 41 kJ/mol (13%). The reaction enthalpies moved by a mean of 0.1 kJ/mol (0.04%). That leaves out 1 whose repeat hadn't ended.", "products_less_reactants": {"enthalpy_at_298_K_kJ_per_mol": {"ωB97M-V": 459.4, "PBE0-D3(BJ)": 437.6, "r²SCAN-D4": 428.1, "ωB97M(2)": 460.4, "CCSD(T)": 462.2}, "agreement": "The 5 values agree on its sign. They span 34 kJ/mol, or 7% of ωB97M-V's.", "its_parts_kJ_per_mol": {"ωB97M-V electronic energy": 469.9, "spin–orbit shift": -0.7, "PBE0-D3(BJ) zero-point energy": -12.0, "heating to 298 K": 2.2}, "PBE0-D3(BJ)_entropy_at_298_K_J_per_mol_K": 214, "ωB97M-V_Gibbs_energy_at_1_bar_kJ_per_mol": {"298 K": 396, "500 K": 350, "700 K": 305}, "D3(BJ)_dispersion's_part_of_PBE0's_value_kJ_per_mol": 27.1}, "the_broken_bond_in_PBE0-D3(BJ)": {"ligand": "OSiMe3", "distances_Å": {"P–O": 1.632}, "bond_order": 0.8, "relaxed_force_constant_N_per_m": 382, "ligand's_intrinsic_charge_e": -0.43, "ligand's_Bader_charge_e": -0.77, "electronic_energy_to_part_the_unrelaxed_fragments_kJ_per_mol": 452, "their_relaxation_afterwards_kJ_per_mol": {"the rest": -2, "the ligand": -2}}, "ceilings_on_the_rate": {"method": "A rough ceiling, as no path was searched: the equilibrium constant, times the rate at which the two products would rejoin if every collision of hard spheres 5 Å across did so, and at most kT/h. A barrier to rejoining, a change of spin or the need to line up makes the real rate lower, perhaps by powers of ten. It's the forward rate alone, in the high-pressure limit, so a small molecule at a reactor's pressure can be far slower, and a surface far faster. The rates aren't checked against measurements, and an error of 10 kJ/mol changes one 8-fold at 300 °C. The methods share their entropies, whose error can be tenfold too, and isn't in the spread.", "200 °C": {"log10_of_the_rate_per_s": {"ωB97M-V": -29.6, "PBE0-D3(BJ)": -27.2, "r²SCAN-D4": -26.2, "ωB97M(2)": -29.8, "CCSD(T)": -29.9}, "spread_across_methods_in_powers_of_ten": 3.8, "in_ωB97M-V": {"set_by": "the products' parting", "ΔH_kJ_per_mol": 458, "log10_of_the_prefactor_of_exp(−ΔH/RT)_per_s": 20.9}}, "300 °C": {"log10_of_the_rate_per_s": {"ωB97M-V": -20.8, "PBE0-D3(BJ)": -18.8, "r²SCAN-D4": -17.9, "ωB97M(2)": -20.9, "CCSD(T)": -21.0}, "spread_across_methods_in_powers_of_ten": 3.1, "in_ωB97M-V": {"set_by": "the products' parting", "ΔH_kJ_per_mol": 457, "log10_of_the_prefactor_of_exp(−ΔH/RT)_per_s": 20.9}}, "400 °C": {"log10_of_the_rate_per_s": {"ωB97M-V": -14.5, "PBE0-D3(BJ)": -12.8, "r²SCAN-D4": -12.1, "ωB97M(2)": -14.6, "CCSD(T)": -14.7}, "spread_across_methods_in_powers_of_ten": 2.6, "in_ωB97M-V": {"set_by": "the products' parting", "ΔH_kJ_per_mol": 456, "log10_of_the_prefactor_of_exp(−ΔH/RT)_per_s": 20.9}}}, "species": [{"species": "P(OSiMe3)3", "name": "tris(trimethylsiloxy)phosphine", "formula": "C9H27O3PSi3", "spin": "singlet", "starts_relaxed": {"by the learned potential": 48, "by DFT, until clearly higher": 2}, "in_PBE0-D3(BJ)": {"bonds_to_the_centre": [{"ligand": "OSiMe3", "count": 1, "distances_Å": {"P–O": 1.605}, "bond_order": 0.86, "relaxed_force_constant_N_per_m": 450, "ligand's_intrinsic_charge_e": -0.41}, {"ligand": "OSiMe3", "count": 2, "distances_Å": {"P–O": 1.622}, "bond_order": 0.82, "relaxed_force_constant_N_per_m": 411, "ligand's_intrinsic_charge_e": -0.42}], "angles_degrees": {"O–P–O": [98, 100, 102]}, "centre's_charge_e": {"intrinsic": 1.26, "Bader": 2.32}, "dipole_moment_D": 1.69, "highest_filled_level_eV": -6.57, "orbital_gap_eV": 6.24, "zero_point_energy_kJ_per_mol": 915.4, "entropy_at_298_K_J_per_mol_K": 745, "strongest_harmonic_infrared_bands_[cm⁻¹,km/mol]": [[862, 303], [867, 578], [934, 823], [952, 771], [1275, 238]], "atoms_Å": "P 0.000 0.000 0.000; C 2.302 2.884 -0.052; Si 1.028 2.564 1.271; C 1.796 2.686 2.964; C -0.410 3.734 1.098; O 0.456 0.994 1.175; H 3.158 2.214 0.051; H 2.668 3.912 0.015; H 1.880 2.734 -1.047; H 2.618 1.974 3.068; H 2.192 3.689 3.144; H 1.061 2.468 3.741; H -0.087 4.772 1.212; H -1.169 3.531 1.856; H -0.875 3.622 0.117; C 0.591 1.733 -3.539; Si -0.898 1.013 -2.679; C -1.163 -0.755 -3.211; C -2.413 2.048 -2.995; O -0.654 1.068 -1.030; H 1.490 1.176 -3.271; H 0.472 1.692 -4.624; H 0.742 2.778 -3.260; H -1.992 -1.211 -2.666; H -1.390 -0.807 -4.278; H -0.269 -1.356 -3.029; H -2.268 3.068 -2.631; H -2.636 2.101 -4.063; H -3.284 1.630 -2.487; C 3.785 -1.062 -2.023; Si 2.638 -1.338 -0.582; C 3.492 -0.992 1.040; C 1.932 -3.063 -0.595; O 1.407 -0.238 -0.791; H 4.647 -1.732 -1.975; H 4.155 -0.035 -2.032; H 3.270 -1.244 -2.969; H 2.788 -1.068 1.871; H 4.302 -1.703 1.216; H 3.918 0.013 1.055; H 1.414 -3.267 -1.535; H 1.214 -3.196 0.217; H 2.720 -3.810 -0.476"}}, {"species": "P(OSiMe3)2", "name": "bis(trimethylsiloxo)phosphorus", "formula": "C6H18O2PSi2", "spin": "doublet", "⟨S²⟩_in_ωB97M-V": 0.753, "starts_relaxed": {"by the learned potential": 32, "by DFT, until clearly higher": 3}, "in_PBE0-D3(BJ)": {"bonds_to_the_centre": [{"ligand": "OSiMe3", "count": 1, "distances_Å": {"P–O": 1.629}, "bond_order": 0.91, "relaxed_force_constant_N_per_m": 411, "ligand's_intrinsic_charge_e": -0.39}, {"ligand": "OSiMe3", "count": 1, "distances_Å": {"P–O": 1.612}, "bond_order": 0.94, "relaxed_force_constant_N_per_m": 451, "ligand's_intrinsic_charge_e": -0.38}], "angles_degrees": {"O–P–O": [102]}, "centre's_charge_e": {"intrinsic": 0.77, "Bader": 1.52}, "centre's_intrinsic_spin_population": 0.83, "dipole_moment_D": 2.03, "highest_filled_level_eV": -4.83, "orbital_gap_eV": 3.56, "zero_point_energy_kJ_per_mol": 608.1, "entropy_at_298_K_J_per_mol_K": 592, "strongest_harmonic_infrared_bands_[cm⁻¹,km/mol]": [[861, 340], [866, 403], [943, 727], [1022, 404], [1275, 192]], "atoms_Å": "P 0.000 0.000 0.000; C 2.011 2.251 2.218; Si 1.275 2.679 0.561; C 2.556 2.535 -0.785; C 0.486 4.364 0.583; O 0.029 1.611 0.235; H 2.816 2.942 2.480; H 1.256 2.299 3.005; H 2.426 1.241 2.208; H 2.936 1.513 -0.844; H 3.402 3.198 -0.591; H 2.138 2.796 -1.759; H 0.034 4.601 -0.383; H 1.225 5.137 0.806; H -0.296 4.416 1.343; C -2.022 -0.409 -3.877; Si -1.549 0.759 -2.509; C -3.029 1.283 -1.506; C -0.649 2.245 -3.187; O -0.506 -0.109 -1.527; H -2.526 -1.292 -3.479; H -2.697 0.075 -4.587; H -1.139 -0.743 -4.426; H -3.747 1.824 -2.127; H -3.538 0.417 -1.078; H -2.725 1.938 -0.687; H -1.266 2.768 -3.922; H -0.406 2.947 -2.389; H 0.280 1.949 -3.679"}}, {"species": "OSiMe3", "name": "trimethylsiloxyl radical", "formula": "C3H9OSi", "smiles": "C[Si](C)(C)[O]", "spin": "doublet", "⟨S²⟩_in_ωB97M-V": 0.754}], "run_times": ["search over shapes, conformers and spins, with the learned potential OrbMol-v2, 3 runs (14 to 43 atoms): 21 to 417 s each on 4 vCPUs (AMD EPYC).", "PBE0-D3(BJ) relaxations and vibrations, in the DFT code, 2 runs (29 to 43 atoms): 457 to 652 s each on 16 vCPUs (AMD EPYC, Intel Xeon).", "single points in four functionals, with PBE0's charges and bond orders, in the DFT code, 2 runs (29 to 43 atoms): 109 to 344 s each on 16 vCPUs (AMD EPYC).", "PBE0-D3(BJ) relaxations and vibrations, in the DFT code (14 atoms): 65 s on 4 vCPUs (AMD EPYC).", "single points in four functionals, with PBE0's charges and bond orders, in the DFT code (14 atoms): 90 s on 4 vCPUs (AMD EPYC).", "CCSD(T) in a triple-zeta basis, and MP2 in a quadruple-zeta one, in the DFT code, 2 runs (29 to 43 atoms): 76 to 162 s each on one H200.", "CCSD(T) in a triple-zeta basis, and MP2 in a quadruple-zeta one, in the DFT code (14 atoms): 172 s on 16 vCPUs (AMD EPYC).", "PBE0-D3(BJ) single points of the two unrelaxed fragments, in the DFT code (29 atoms): 20 s on 16 vCPUs (AMD EPYC)."]}